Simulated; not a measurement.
{"material": "perovskite SrTiO₃ with 1 Zr for Ti in 4 formula units, stress-free", "wanted": "its permittivity, soft modes and gap, as a capacitor's dielectric", "series": ["perovskite SrTiO₃ with n times 1 Zr for Ti, in the lowest arrangement found, stress-free: the share changes", "perovskite SrTiO₃ with n times 1 Zr for Ti, with its cations in a quasi-random order, stress-free: the share changes", "perovskite SrTiO₃ with 1 M for Ti in 4 formula units, stress-free: M changes"], "method": "Plane-wave PAW DFT in VASP 6.6.1 (a patched build, r10), at 0 K and without spin, in a neutral periodic cell, Sr₄Ti₃ZrO₁₂. It has a cutoff of 600 eV, mostly the GW potentials, a correction for Pulay stress, and 16 k-points, moved a quarter of a step off Γ. The learned potential PET-MAD searched for distortions from 34 shaken starts, and PBEsol relaxed its lowest 3 minima and went on from the lowest. Each functional relaxed the atoms and the lattice itself, and went on downhill wherever a vibration at Γ was unstable, alone or with a strain, whose stiffness was taken from the learned potential. So only distortions with this cell's period were tried. Force constants are by central differences: along all 57 directions in PBEsol, and along the soft and polar ones (20 in r²SCAN+rVV10 and 19 in the LDA) in the others, with PBEsol's between the rest. Optical permittivities and Born charges are by perturbation theory, which VASP doesn't have for meta-GGAs. So each permittivity that is labelled r²SCAN+rVV10 has that functional's structure and forces, but PBEsol's optical part and Born charges on that structure. For fields of 1 MV/cm, the atoms are relaxed at fixed strain under the field's forces on their zero-field Born charges, with the symmetry that the field leaves. Gaps are on a finer mesh through Γ. A hybrid's is for the r²SCAN+rVV10 structure, as PBEsol's gap there plus the hybrid's change from it on a coarse mesh. The dielectric-dependent hybrid is PBE0 with its share of exact exchange set to 1 over PBEsol's mean optical permittivity there.", "definitions": "Permittivities are relative and at fixed strain, for one domain with classical ions at 0 K, and have no part from moving walls, hopping defects or carriers. a, b and c are the conventional axes of the ideal perovskite structure, as this cell deforms them. Where it shears them, values along a, b and c are along the three perpendicular directions that lie nearest to them. A mean is a third of the trace. A numerical range is for every force constant being 0.1 eV/Å² stiffer or softer, and a permittivity is given as over a value where a direction that carries a dipole is too flat to resolve. The permittivity between two fields is the change in electric displacement over the change in field, each applied to the relaxed cell. An axis's soft mode is the lowest transverse vibration that gives at least a tenth of the ions' permittivity along it, or else the one that gives most. Where several give about a tenth, a slight change in the forces can change which that is. A negative frequency is an imaginary one. A polar distortion is one that allows a polarisation which the ions on their ideal sites wouldn't, and may be only a dopant's off-centring. Shifts are from the nearest ideal sites, less the anions' mean shift. Their polarisation has no part from the electrons, and includes that of the atoms that move around a dopant or vacancy, which isn't ferroelectricity. Space groups hold within 0.012 Å, and coordinations are Hoppe's effective ones. A cell's framework is the bonds of the cations on Ti's sites, up to 1.3 times each one's mean length. The cell counts as its phase while it keeps most of the ideal framework's bonds, gains few others, and keeps roughly its shape, so it may be tilted, distorted, or rebuilt around a dopant.", "known_errors": ["Against measurements, where the first method is judged by marks that were set beforehand. In these checks alone, a cell with any polar distortion counts as having a 1/ε of 0, since none of the measured crystals is ferroelectric.", "1/ε of titanates and KTaO₃ at room temperature, in r²SCAN+rVV10, PBEsol and the LDA: 5 values are off by a mean 46%, 61% and 32%, or with signs −43%, −61% and −12% (mark 20%). That misses. Scored again afterwards, with each polar cell's own permittivity: 5 values are off by a mean 36%, 42% and 32%, or with signs −33%, −41% and −12%.", "1/ε of rutile, titanates and BaZrO₃ under 50 K, in r²SCAN+rVV10, PBEsol and the LDA: 6 values are off by a mean 32%, 49% and 31%, or with signs −27%, −49% and −2.7% (mark 20%). That misses.", "1/ε between undoped oxides or their axes, in r²SCAN+rVV10, PBEsol and the LDA: 20 changes are off by 23%, 24% and 26% of their mean size (mark 50%); the sign is right in 20, 20 and 20 of 20 (mark 80%). That passes. Scored again afterwards, with each polar cell's own permittivity: 20 changes are off by 24%, 26% and 26% of their mean size; the sign is right in 20, 19 and 20 of 20.", "1/ε with doping or alloying, in rutile, perovskites and MgO, where Al in rutile has only a sign, in r²SCAN+rVV10, PBEsol and the LDA: 7 changes are off by 132%, 122% and 136% of their mean size (mark 50%); the sign is right in 8, 5 and 7 of 10 (mark 80%). That misses. Scored again afterwards, with each polar cell's own permittivity: 7 changes are off by 62%, 72% and 63% of their mean size; the sign is right in 8, 6 and 7 of 10.", "Whether a crystal, alloy or strained film is ferroelectric when cold, in r²SCAN+rVV10, PBEsol and the LDA: it's right in 17, 15 and 17 of 19 (mark 80%). That passes.", "SrTiO₃'s permittivity between ±1 MV/cm at room temperature, from a fit that is probably extrapolated, and which of two directions in rutile a field lowers more, in r²SCAN+rVV10, PBEsol and the LDA: 1 value is off by 39%, 54% and 17%, or with signs 39%, 54% and 17% (mark 30%); the sign is right in 1, 1 and 1 of 1 (mark 100%). That misses.", "Undoped oxides' soft modes at room temperature, in r²SCAN+rVV10, PBEsol and the LDA: 11 values are off by a mean 17%, 27% and 15%, or with signs −14%, −27% and −9% (mark 15%). That misses.", "Undoped oxides' lattice constants at room temperature, in r²SCAN+rVV10, PBEsol and the LDA: 12 values are off by a mean 0.2%, 0.3% and 1.2%, or with signs −0.2%, −0.3% and −1.2% (mark 0.5%). That passes.", "Undoped oxides' optical permittivity, which for the first method is PBEsol's on its structure, in r²SCAN+rVV10, PBEsol and the LDA: 7 values are off by a mean 15%, 16% and 15%, or with signs 15%, 16% and 15% (mark 10%). That misses.", "Undoped oxides' gaps, mostly optical ones, in HSE06, the dielectric-dependent hybrid, r²SCAN+rVV10, PBEsol and the LDA: 18 values are off by a mean 8%, 6%, 29%, 42% and 40%, or with signs −2.6%, 3.0%, −29%, −42% and −40% (mark 10%); 11 changes are off by 38%, 20%, 38%, 48% and 43% of their mean size (mark 50%); the sign is right in 10, 11, 10, 9 and 10 of 11 (mark 80%). That passes.", "Undoped SrTiO₃ is slightly ferroelectric here in r²SCAN+rVV10 and PBEsol, but not in the LDA, so a change that undoes this can raise its permittivity. The real crystal isn't polar even when cold, because of its ions' quantum motion, which is left out here.", "A ferroelectric cell's permittivity is that of one frozen domain. So a dopant or strain that makes it more polar can lower it here, and yet raise it at room temperature, by bringing the Curie point nearer. No such permittivity has a check against measurements.", "A finer k-mesh moved a soft mode's force constant by up to 0.1 eV/Å² in rutile, anatase and SrTiO₃, which is about 3% of a permittivity of 100, and 30% of one of 1,000. Equivalent axes can differ by as much. Four cases were repeated whole on finer meshes, which moved their gaps by under 1%.", "In the first 63 repeats in Quantum ESPRESSO, with other potentials, PBEsol's 1/ε differed by a median 3%. Soft crystals differed more: KTaO₃'s permittivity was about 330 here and 2,500 there, and BaO's 109 and 75.", "A doped cell is one arrangement, and not an average over them. So the arrangement, and the cell's shape, can decide the sign of a change, and of a trend with the share.", "The learned potential slightly favours polar forms. Of the first 135 cells that were searched again from another seed, two ended lower, by 1 and 4 meV per formula unit. "], "doubts": ["Some of these results are doubtful; see the notes after them."], "static_permittivity_along_a_b_c": {"r²SCAN+rVV10": [179, 192, 47.2], "PBEsol": [111, 107, 52.5], "LDA": [190, 339, 54.8]}, "mean_static_permittivity": {"r²SCAN+rVV10": 139, "PBEsol": 90.2, "LDA": 195}, "principal_static_permittivities": {"r²SCAN+rVV10": [47.2, 159, 212], "PBEsol": [52.1, 104, 115], "LDA": [54.4, 190, 339]}, "optical_permittivity_along_a_b_c": {"PBEsol on the r²SCAN+rVV10 structure": [5.68, 5.68, 5.51], "PBEsol": [5.62, 5.62, 5.46], "LDA": [5.74, 5.75, 5.59]}, "along a (the most polarisable axis in PBEsol)": {"static_permittivity's_numerical_range": {"r²SCAN+rVV10": [162, 206], "PBEsol": [101, "no upper bound"], "LDA": [173, 214]}, "permittivity_between_fields_of_±1_MV_per_cm": {"r²SCAN+rVV10": 163, "PBEsol": 193, "LDA": 159}, "polarisation_gained_in_each_field_uC_per_cm2": {"r²SCAN+rVV10": [20.62, 8.01], "PBEsol": [27.2, 6.85], "LDA": [19.31, 8.75]}, "energy_stored_in_each_field_J_per_cm3": {"r²SCAN+rVV10": [3.85, 3.42], "PBEsol": [4.78, 3.12], "LDA": [6.3, 3.71]}}, "soft_mode_along_a_b_c_per_cm": {"r²SCAN+rVV10": [84, 84, 162], "PBEsol": [94, 92, 47], "LDA": [84, 35, 45]}, "its_share_of_the_ions'_permittivity": {"r²SCAN+rVV10": [0.41, 0.5, 0.21], "PBEsol": [0.2, 0.15, 0.16], "LDA": [0.75, 0.33, 0.15]}, "the_cell's_lowest_and_highest_optical_vibration_per_cm": {"PBEsol": [31, 816]}, "gap_eV": {"r²SCAN+rVV10": 2.55, "PBEsol": 2.27, "LDA": 2.1, "HSE06": 3.69, "dielectric-dependent hybrid": 3.77}, "dielectric-dependent_hybrid's_share_of_exact_exchange": 0.178, "space_group": {"r²SCAN+rVV10": "P1, with a polar distortion", "PBEsol": "P1, with a polar distortion", "LDA": "P1, with a polar distortion"}, "a_b_c_A": {"r²SCAN+rVV10": [3.93, 3.929, 4.0], "PBEsol": [3.931, 3.925, 3.986], "LDA": [3.889, 3.881, 3.955]}, "angles_deg": {"r²SCAN+rVV10": [89.9, 89.9, 90.0], "PBEsol": [89.9, 89.9, 90.0], "LDA": [89.9, 89.8, 90.0]}, "volume_per_formula_unit_A3": {"r²SCAN+rVV10": 61.77, "PBEsol": 61.5, "LDA": 59.69}, "mean_polar_shift_of_Ti_along_a_b_c_A": {"r²SCAN+rVV10": [-0.032, -0.031, 0.088], "PBEsol": [-0.049, -0.048, 0.095], "LDA": [-0.024, -0.014, 0.078]}, "polarisation_of_the_ions'_shifts_by_formal_charges_uC_per_cm2": {"r²SCAN+rVV10": 11.4, "PBEsol": 14.5, "LDA": 9.9}, "mean_angle_at_the_anions_that_join_octahedra_deg": {"r²SCAN+rVV10": 168.2, "PBEsol": 165.9, "LDA": 166.3}, "what_explains_them_in_r²SCAN+rVV10": {"by_element": {"Sr": {"mean_bond_A": 2.738, "shortest_bond_A": 2.548, "coordination": 10.7, "largest_shift_A": 0.12, "mean_PBEsol_born_charge_along_a_b_c_e": [2.5, 2.49, 2.62]}, "Zr": {"mean_bond_A": 2.07, "shortest_bond_A": 2.06, "coordination": 6.0, "largest_shift_A": 0.03, "mean_PBEsol_born_charge_along_a_b_c_e": [6.49, 6.48, 6.54]}, "Ti": {"mean_bond_A": 1.949, "shortest_bond_A": 1.852, "coordination": 5.7, "largest_shift_A": 0.13, "mean_PBEsol_born_charge_along_a_b_c_e": [6.75, 6.76, 6.2]}, "O": {"largest_shift_A": 0.4, "mean_PBEsol_born_charge_along_a_b_c_e": [-3.06, -3.06, -2.97]}}, "framework's_bonds": {"ideal": 24, "lost": 0, "new": 0}, "valence_edge": {"over_the_mean_potential_at_the_oxygen_cores_eV": 122.0, "elements'_shares": {"O": 0.98}}, "conduction_edge": {"over_the_mean_potential_at_the_oxygen_cores_eV": 124.55, "elements'_shares": {"Ti": 0.94}}}, "changes": {"from": "perovskite SrTiO₃, stress-free", "1000 over the mean static permittivity": {"r²SCAN+rVV10": 5.7, "PBEsol": 8.0, "LDA": 3.6, "methods_agree_on_the_sign": "yes"}, "the permittivity between fields of ±1 MV/cm along the most polarisable axis": {"r²SCAN+rVV10": -76.0, "PBEsol": -74.0, "LDA": -36.0, "methods_agree_on_the_sign": "yes"}, "the gap, in eV": {"r²SCAN+rVV10": 0.17, "PBEsol": 0.15, "LDA": 0.12, "HSE06": 0.2, "dielectric-dependent hybrid": 0.35, "methods_agree_on_the_sign": "yes"}}, "r²SCAN+rVV10_structure": {"cell_A": [[3.93, 3.929, 0.004], [3.93, -3.929, 0.0], [-0.004, -0.003, -8.001]], "fractional_positions": {"Sr": "0.9992 0.0011 0.4879; 0.9943 0.9992 0.0065; 0.4976 0.4992 0.4880; 0.4954 0.5000 0.0063", "Zr": "0.9995 0.5002 0.7498", "Ti": "0.9920 0.4997 0.2500; 0.4992 0.0004 0.7367; 0.4924 0.9997 0.2391", "O": "0.0064 0.4866 0.4926; 0.0009 0.5136 0.0104; 0.2111 0.1932 0.7605; 0.4983 0.0125 0.5026; 0.2662 0.2618 0.2450; 0.5056 0.9872 0.0080; 0.3086 0.7095 0.7478; 0.2412 0.7631 0.2572; 0.6940 0.2902 0.7579; 0.7917 0.8078 0.7454; 0.7656 0.2377 0.2479; 0.7409 0.7374 0.2601"}}, "notes_on_the_results": {"doubts": ["In PBEsol a vibration that carries a dipole is so soft that the static permittivity along a (the most polarisable axis in PBEsol) is uncertain by more than 20%.", "In r²SCAN+rVV10, PBEsol and the LDA a field of 1 MV/cm seems to switch the cell to another polarisation or form, which may even lie slightly lower, so the permittivity between the fields includes that jump, and may not be reversible.", "In r²SCAN+rVV10, PBEsol and the LDA the cell is polar, so its permittivity may be a frozen ferroelectric's, and far from that at room temperature.", "In r²SCAN+rVV10 a vibration is so flat that the space group, and the directions of any tilts or polarisation, aren't settled."]}, "run_times": ["a search with the learned potential PET-MAD, 3 runs (20 atoms): 70 to 157 s each on 16 vCPUs (AMD EPYC).", "PBEsol relaxation in VASP, 8 runs (20 atoms): 110 to 1,094 s each on 16 vCPUs (AMD EPYC, Intel Xeon).", "PBEsol forces on displaced atoms in VASP, 11 runs (20 atoms): 511 to 1,348 s each on 16 vCPUs (AMD EPYC, Intel Xeon).", "r²SCAN+rVV10 relaxation in VASP, 5 runs (20 atoms): 293 to 1,253 s each on 16 vCPUs (AMD EPYC, Intel Xeon).", "PBEsol permittivity and Born charges by perturbation theory in VASP, 4 runs (20 atoms): 682 to 1,308 s each on 16 vCPUs (AMD EPYC).", "r²SCAN+rVV10 forces on displaced atoms in VASP, 14 runs (20 atoms): 504 to 953 s each on 16 vCPUs (AMD EPYC, Intel Xeon).", "r²SCAN+rVV10 relaxation under constant forces in VASP, 5 runs (20 atoms): 691 to 1,386 s each on 16 vCPUs (AMD EPYC, Intel Xeon).", "r²SCAN+rVV10 levels on a fine mesh in VASP (20 atoms): 286 s on 16 vCPUs (Intel Xeon).", "PBEsol relaxation under constant forces in VASP, 2 runs (20 atoms): 312 to 692 s each on 16 vCPUs (AMD EPYC).", "PBEsol levels on a fine mesh in VASP, 4 runs (20 atoms): 176 to 253 s each on 16 vCPUs (AMD EPYC).", "LDA relaxation in VASP, 3 runs (20 atoms): 265 to 856 s each on 16 vCPUs (AMD EPYC).", "LDA forces on displaced atoms in VASP, 7 runs (20 atoms): 135 to 700 s each on 16 vCPUs (AMD EPYC).", "LDA permittivity and Born charges by perturbation theory in VASP (20 atoms): 459 s on 16 vCPUs (AMD EPYC).", "LDA relaxation under constant forces in VASP, 2 runs (20 atoms): 420 to 750 s each on 16 vCPUs (AMD EPYC).", "LDA levels on a fine mesh in VASP (20 atoms): 189 s on 16 vCPUs (AMD EPYC).", "HSE06 single point in VASP, 3 runs (20 atoms): 371 to 494 s each on 32 vCPUs (AMD EPYC).", "dielectric-dependent hybrid single point in VASP (20 atoms): 470 s on 32 vCPUs (Intel Xeon)."]}